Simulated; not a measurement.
{"formula": "Sr7Zr(BO3)6", "space_group": "R-3", "property": "point defect", "of": {"defect": "Sr vacancy", "site": ["Sr", "18f", 0.0415, 0.4618, 0.3177]}, "method": {"name": "r²SCAN supercell at one k-point, searched from several starting structures in PBEsol, corrected for its size, and set against HSE06's band edges", "program": "VASP 6.6.1, with our DFT code for the band edges and the permittivity, and pydefect 0.10.1 for the correction"}, "notes": ["Only the nearest neighbours are listed, so longer bonds may be left out.", "The remaining notes are on the crystal's structure and ground state.", "The gap in r²SCAN is typically 20 to 30% too narrow, by our tests."], "caution": "Some of these results are doubtful; see the notes after them.", "values": {"stable_charges": null, "transition_levels": null, "formation_energy_with_fermi_level_at_valence_band_top_eV": null, "formation_energy_with_fermi_level_in_mid_gap_eV": null}, "structure": {"cell": {"a": 12.511, "c": 9.448}, "sites": [["Sr", "3a", 0, 0, 0], ["Sr", "18f", 0.0415, 0.4618, 0.3177], ["Zr", "3b", 0, 0, 0.5], ["B", "18f", 0.055, 0.1997, 0.2426], ["O", "18f", 0.0093, 0.7441, 0.7973], ["O", "18f", 0.0423, 0.1575, 0.3837], ["O", "18f", 0.0501, 0.8678, 0.1564]], "relaxed_in": "r²SCAN", "starting_structure": "a calculated one from the Materials Cloud three-dimensional crystals database, as copied in the data set Massive Atomic Diversity"}, "ground_state": {"method": "r²SCAN", "program": "our DFT code", "energy_above_hull_meV_per_atom": 0, "magnetic_order": "none"}, "notes_on_the_results": {"notes": ["Charges from +4 to −2 were calculated, in a supercell of 64 atoms whose images lie 9.6 Å apart. There, at one mean-value k-point, away from Γ, VASP relaxed 52 defect structures with PBEsol, and then, with r²SCAN, the best at each charge that the defect held. A relaxation stops, often at its first step in the second functional, once it is predicted to gain under 4 meV more in the first or 8 meV in the second, and that gain is counted. One that runs out of steps may have up to 50 meV left. The size correction (after Kumagai and Oba) uses a static permittivity of 10.5 to 11.0 by axis. Of two sites it is on the one that is lowest at a charge of −2, by 0.36 eV in PBEsol. Its other charges were started only there, and on another site its levels may differ.", "The band edges are HSE06's, by our DFT code, 5.9 eV apart. Aligned by the mean electrostatic potential, HSE06's valence-band top lies 0.83 eV below r²SCAN's, and its conduction-band bottom 0.36 eV above r²SCAN's, whose gap is 4.67 eV with the supercell's settings. Unless it is said below, a deep level stays put while those edges move, so its depth changes by that edge's shift.", "The defect's levels aren't settled, since at a charge of +1 a run didn't finish or didn't settle.", "The study goes on without counting those runs of the defect, so none of the numbers below is settled. That leaves no calculated state at a charge of +1, though one there may be stable. It may lie far lower, so any formation energy below may be far too high, and any charge beyond those that were calculated is a guess. As the Fermi level rises through the gap, the defect's charge goes from +2 to −1, then −2. (+2/−1) isn't settled: at a charge of +1, a state that holds its electron may be missing. Whatever that state's energy, the charges +2 and 0 cross 0.63 eV above the valence-band top and 5.23 eV below the conduction-band bottom. (−1/−2) lies 2.03 eV above the valence-band top and 3.84 eV below the conduction-band bottom: its hole traps itself on a pair of O that were 2.40 Å apart. That comes from the closed shell's own orbital, counted from the band edge, which avoids the self-interaction that spreads such a carrier. This level moves with that edge, so HSE06's shift is no part of its depth.", "At a charge of −2, its 8 nearest O (at first 2.48 to 2.93 Å away) move by up to 0.5 Å outwards, and its nearest B (at first 3.00 Å away) moves about 0.15 Å outwards. At a charge of +2, one O atom nearby moves 2.2 Å, into the empty site, and then has 2 O at 1.46 Å, while 2 other O atoms move 1.2 to 1.4 Å. At a charge of −1 the defect has the trapped hole. It is shared by two O, which close from 2.40 to 2.22 Å and hold 60% and 32% of its orbital.", "Formation energy, not settled: 0.91 eV with the Fermi level in mid-gap (3.33 eV at the valence-band top and −4.96 eV at the conduction-band bottom), under the conditions of growth that favour the defect most, with a chemical potential, counted from the element at 0 K, of −5.74 eV for Sr, in equilibrium with O₂ gas at 1000 K and 1 bar, solid SrZr(BO₃)₂ from OQMD and solid SrB₂O₄ from the Materials Project. Under the conditions that favour it least, it costs 3.32 eV more. Where the energy is below zero, the defect would form until it had moved the Fermi level.", "At a charge of −1 the defect can capture an electron from the conduction-band bottom, which frees 3.84 eV. Its luminescence isn't settled, since its levels aren't, so these numbers are only for information. The atoms then move, by 3.1 amu^½ Å in mass-weighted distance, and give 1.38 eV to phonons, so the emission peaks at 2.46 eV. Of that relaxation, 0.48 eV is the correction for the cell's size, mostly for the ions' polarisation beyond it. The motion and its forces are only those within the cell. By the forces that set off that motion, the phonons' mean energy is 83 meV, and so the Huang–Rhys factor is 17. That makes the band 0.80 eV wide at half its height in the cold, and 0.83 eV at 300 K. The two states' parabolas cross 1.1 eV up, which is the classical barrier to capture without light. Any error in HSE06's gap passes into these energies.", "At a charge of +2, +1 and 0 at least one starting structure didn't settle, or rearranged the whole cell, and is left out. At a charge of 0 or above, the vacancy's holes can bond the anions around it in many ways. So further starting structures brought those anions together, or moved one towards the empty site. The most promising new structures, if any, were also relaxed in r²SCAN, and count where it finds them clearly lower. A still lower one isn't ruled out.", "These further numbers aren't settled. A state at a charge of +3 isn't counted, since this method can't put a further, loosely held hole on the same footing as the trapped first one. If it is counted, then by r²SCAN's own states, at +3, +2, 0, −1 and −2, without the trapped one, (+3/+2) lies 0.35 eV above the valence-band top. With a calculated band mass of 1.4 free-electron masses, a hydrogen-like model would bind the electron at a charge of +1 by roughly 0.66 eV, though it doesn't hold for so tight an orbit."], "on_the_method": {"known_error": "This sort of defect wasn't checked systematically, but donors' levels deeper than 0.1 eV were 0.4 eV from measured ones on average, and anion vacancies' 0.6 eV; formation energies were 0.5 eV off for Schottky and Frenkel pairs, nearly all in halides, and a like calculation of neutral oxygen vacancies was 0.8 eV off."}}, "run_times": {"this_property": ["Our DFT code, r²SCAN single point (32 atoms, 3×3×3 k-mesh): 14 s on 4 vCPUs (AMD EPYC).", "Our DFT code, HSE06 single point with band energies (32 atoms, 3×3×3 k-mesh, bands at 1 k-point): 97 s on 16 vCPUs (AMD EPYC).", "Our DFT code, r²SCAN single point with band energies (32 atoms, 54 k-points, bands at 4 k-points): 9 s on 16 vCPUs (AMD EPYC).", "Our DFT code, r²SCAN DFPT Γ-point phonons, permittivity and Born charges with their ground state (32 atoms, 3×3×3 k-mesh, further k-points of its own for the field's response): 60 s on 16 vCPUs (AMD EPYC).", "pydefect, finite-size charge corrections, 47 runs: 1 to 4 s each on 4 vCPUs, summing to 1.8 min.", "Its runs, timed or not, include those on the perfect crystal, and any on an element, but not those behind its hull of competing phases."]}}